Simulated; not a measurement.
{"formula": "C9H11FN6O2", "space_group": "P-1", "property": "spin–orbit splittings at the band edges", "method": {"name": "r²SCAN with spin–orbit coupling", "program": "dft", "known_error": "In our tests on 11 semiconductors with no atom heavier than tellurium, r²SCAN's split-off energies were typically 5% under the measured ones (in Carrier and Wei, arXiv:cond-mat/0403409), while its gaps are usually too narrow, and its spin splittings have had only one test against measurement (Sakano et al., arXiv:1205.3005)."}, "notes": ["The bands, and so the gap, were made self-consistent with spin–orbit coupling, with no atom moved.", "The crystal has an inversion, which with time reversal keeps every level twofold, so no band's spins are split.", "Coordinates of k are in the reciprocal axes of the conventional cell.", "The remaining notes are on the crystal's structure and ground state.", "In a crystal of molecules, the gap in r²SCAN+rVV10 was typically 35 to 45% narrower than by G₀W₀ in our tests."], "structure": {"cell": {"a": 4.336, "b": 10.149, "c": 12.439, "alpha": 76.25, "beta": 88.43, "gamma": 81.62}, "sites": [["C", "2i", 0.0156, 0.2048, 0.1585], ["C", "2i", 0.066, 0.8078, 0.9483], ["C", "2i", 0.0882, 0.6466, 0.3474], ["C", "2i", 0.1934, 0.2999, 0.1673], ["C", "2i", 0.2292, 0.3643, 0.9702], ["C", "2i", 0.3328, 0.842, 0.2586], ["C", "2i", 0.3608, 0.745, 0.4547], ["C", "2i", 0.4331, 0.8442, 0.3654], ["C", "2i", 0.4754, 0.7374, 0.5682], ["H", "2i", 0.0779, 0.7352, 0.178], ["H", "2i", 0.1421, 0.5136, 0.5933], ["H", "2i", 0.1803, 0.4441, 0.7393], ["H", "2i", 0.2576, 0.3178, 0.2454], ["H", "2i", 0.3024, 0.9042, 0.037], ["H", "2i", 0.2812, 0.7361, 0.6261], ["H", "2i", 0.3393, 0.9582, 0.8918], ["H", "2i", 0.3651, 0.3582, 0.4044], ["H", "2i", 0.4023, 0.1767, 0.4296], ["H", "2i", 0.4356, 0.4523, 0.0828], ["H", "2i", 0.4254, 0.0791, 0.6268], ["O", "2i", 0.3387, 0.4386, 0.8866], ["O", "2i", 0.3927, 0.9216, 0.17], ["N", "2i", 0.0436, 0.2721, 0.9612], ["N", "2i", 0.0801, 0.4495, 0.6648], ["N", "2i", 0.1545, 0.7405, 0.2555], ["N", "2i", 0.1898, 0.6459, 0.4475], ["N", "2i", 0.2524, 0.8958, 0.9588], ["N", "2i", 0.2986, 0.3791, 0.0739], ["F", "2i", 0.0956, 0.8772, 0.7519]], "relaxed_in": "r²SCAN+rVV10", "starting_structure": "a measured one from the Crystallography Open Database"}, "values": {"r²SCAN_gap_without_the_coupling_eV": 3.41, "r²SCAN_gap_with_the_coupling_eV": 3.41, "valence_top_at": "near k = (0.5, 0.25, 0.33)", "conduction_bottom_at": "zone-boundary point k = (0.5, 0, 0)", "valence_spin_splitting_meV": 0, "valence_spin_splitting_coefficient_α_eV_Å": 0, "conduction_spin_splitting_meV": 0, "conduction_spin_splitting_coefficient_α_eV_Å": 0}, "ground_state": {"method": "r²SCAN+rVV10", "program": "dft", "energy_above_hull_meV_per_atom": 151, "magnetic_order": "none"}, "notes_on_the_results": {"notes": ["Without the coupling, neither edge is a threefold level that lies clear of the other bands, so no split-off energy is given.", "The remaining notes are on the crystal's structure and ground state.", "Its volume ends 6% smaller than in the measured structure from which it began. The calculation leaves out thermal and zero-point expansion."]}, "run_times": {"this_property": ["r²SCAN single point, 2 runs (58 atoms): 5 s (20 k-points) and 12 s (96 k-points) on 16 vCPUs (AMD EPYC).", "r²SCAN single point with band energies, 2 runs (58 atoms, 20 k-points): 14 s (bands at 60 k-points) and 22 s (bands at 106 k-points) on 16 vCPUs (AMD EPYC).", "r²SCAN+SOC single point with band energies (58 atoms, 20 k-points, with a search for the band edges over many further k-points): 17 s on 16 vCPUs (AMD EPYC).", "Together these used 19 vCPU-minutes."]}}